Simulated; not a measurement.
{"formula": "Na3SiSe4", "space_group": "P2_1/c", "property": "point defect", "of": {"defect": "Se vacancy", "site": ["Se", "4e", 0.4791, 0.1512, 0.2202]}, "method": {"name": "HSE06 supercell at one k-point, with the atoms held where r²SCAN+rVV10 left them after a search in PBEsol, and corrected for its size", "program": "VASP 6.6.1, with our DFT code for the band gap and the permittivities, and pydefect 0.10.1 for the correction", "known_error": "Seven anion vacancies' levels were 0.5 eV from measured ones on average."}, "notes": ["The remaining notes are on the crystal's structure and ground state.", "The gap in r²SCAN+rVV10 is typically 20 to 30% too narrow, by our tests."], "caution": "Some of these results are doubtful; see the notes after them.", "structure": {"cell": {"a": 7.256, "b": 16.859, "c": 13.624, "beta": 98.96}, "sites": [["Na", "4e", 0.0137, 0.202, 0.2848], ["Na", "4e", 0.0537, 0.5505, 0.7185], ["Na", "4e", 0.2468, 0.0659, 0.5004], ["Na", "4e", 0.2972, 0.6703, 0.9913], ["Na", "4e", 0.4278, 0.6118, 0.4788], ["Na", "4e", 0.4272, 0.1727, 0.7675], ["Si", "4e", 0.1128, 0.2243, 0.0277], ["Si", "4e", 0.3923, 0.5265, 0.231], ["Se", "4e", 0.058, 0.1812, 0.6365], ["Se", "4e", 0.1403, 0.6808, 0.5753], ["Se", "4e", 0.139, 0.5662, 0.1266], ["Se", "4e", 0.1975, 0.1077, 0.1177], ["Se", "4e", 0.3233, 0.0323, 0.8674], ["Se", "4e", 0.3362, 0.2341, 0.4431], ["Se", "4e", 0.4072, 0.5431, 0.8469], ["Se", "4e", 0.4791, 0.1512, 0.2202]], "relaxed_in": "r²SCAN+rVV10", "starting_structure": "a calculated one from the Materials Project"}, "values": {"host_band_gap_eV": 2.73, "stable_charges": null, "transition_levels": [{"charges": "0/-2", "above_valence_band_eV": null, "below_conduction_band_eV": null}]}, "ground_state": {"method": "r²SCAN+rVV10", "program": "our DFT code", "energy_above_hull_meV_per_atom": 1, "magnetic_order": "none"}, "notes_on_the_results": {"notes": ["From another starting structure this defect rearranged the whole cell, so a lower form exists, its energies are upper limits, and its levels may be wrong.", "Charges from +2 to −2 were calculated, in a supercell of 128 atoms whose images lie 14.4 Å apart. There, at one mean-value k-point, away from Γ, VASP relaxed 19 defect structures with PBEsol, and then, with r²SCAN+rVV10, the best at each charge that the defect held. A relaxation stops, often at its first step in the second functional, once it is predicted to gain under 4 meV more in the first or 8 meV in the second, and that gain is counted. One that runs out of steps may have up to 50 meV left. The size correction (after Kumagai and Oba) uses a static permittivity of 8.1 to 8.5 by axis. Of three sites it is on the one that is lowest at a charge of 0, by 1.25 and 1.31 eV in PBEsol. Its other charges were started only there, and on another site its levels may differ. Of the eight sites that Se has, only three were calculated.", "VASP then ran HSE06 on three of the defect's structures and on the perfect cell, with the atoms held. Those are the states that were stable in r²SCAN or might become so, and the hybrid hasn't tested any other charge. The valence-band top is the perfect cell's highest level, moved by r²SCAN's step from its k-point to the true top, and the gap of 2.7 eV is HSE06's by our DFT code.", "The study in r²SCAN has these doubts. At a charge of −2, but for the move of the conduction-band bottom to HSE06's, electrons are bound hardly more deeply than in the perfect crystal, if at all, and may lie on the host. So that charge isn't counted. A separate search, for the crystal's doping limits, found this defect lower, with a formation energy at the valence-band top of 0.55 eV at a charge of +2, though perhaps on another site. So a stable charge or a level may be missing or wrong here. Whether a charge more negative than 0 is stable isn't known, since that turns on an energy that this method can't give. The hybrid ran only on its structures, so a level beside a charge of −2 isn't settled here either.", "As the Fermi level rises through the gap, the defect's charge seems to go from 0 to −2. (0/−2) isn't settled, and came out 1.69 eV above the valence-band top and 1.05 eV below the conduction-band bottom. It takes more than one electron at once (negative U), and there the charge −1 lies 0.24 eV higher. No positive state was found to be stable in the gap.", "Counting from the valence-band top, the study from r²SCAN+rVV10's energies, in the same gap, has (0/−2) at 1.58 eV. Not all of that study's levels are settled.", "At a charge of 0, one Se atom nearby moves 2.4 Å, into the empty site (so that the vacancy is then on that atom's site), and then has 2 Si at 2.41 to 2.46 Å and 1 Na at 2.93 Å, while one other Se atom moves 2.1 Å towards the site. At a charge of −2, one Se atom nearby moves 2.5 Å, into the empty site (so that the vacancy is then on that atom's site), and then has 2 Si at 2.39 to 2.44 Å, while one other Se atom moves 2.3 Å towards the site.", "At a charge of −2 at least one starting structure didn't settle, or rearranged the whole cell, and is left out.", "At a charge of 0 and −2 the vacancy has moved from the site that is named to a neighbouring one, which may be of another kind. Only the nearest neighbours are listed, so longer bonds may be left out.", "HSE06 often makes so wide a gap too narrow, by a few tenths of an eV or, in the widest, by over 2 eV, so levels may lie further from one edge or both than is given, and one just inside the true gap may be missed.", "The remark that a lower form exists rests on a run at a charge of −4, beyond the charges that were calculated here. So a further charge may be stable, but that doesn't show a lower form at any of these."]}, "run_times": {"this_property": ["Our DFT code, r²SCAN single point, 2 runs (64 atoms): 12 s (8 k-points) and 80 s (36 k-points) on 16 vCPUs.", "Our DFT code, r²SCAN single point with band energies, 3 runs (64 atoms): from 56 s (16 k-points, bands at 4 k-points) to 1.8 min (8 k-points, bands at 34 k-points) on 16 vCPUs (Intel Xeon), summing to 4.2 min.", "Our DFT code, HSE06 single point with band energies (64 atoms, 3 k-points, bands at 2 k-points): 11 min on 32 vCPUs (Intel Xeon).", "Our DFT code, r²SCAN DFPT Γ-point phonons, permittivity and Born charges with their ground state (64 atoms, 12 k-points, further k-points of its own for the field's response): 11 min on 16 vCPUs (AMD EPYC).", "pydefect, finite-size charge corrections, 17 runs: 2 to 3 s each on 4 vCPUs, summing to 38 s.", "Its runs, timed or not, include those on the perfect crystal, and the semilocal search for the defect's structures."]}}